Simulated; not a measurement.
{"formula": "Eu2MgMoO6", "space_group": "C2/m", "property": "magnetic ground state among collinear orders", "method": {"name": "r²SCAN", "program": "dft", "known_error": "On compounds whose moments are Eu's in our tests, it told rightly whether a magnet has a net moment or is an antiferromagnet in 40 of 65, gave a net moment to 25 of the 51 antiferromagnets, and gave moments to all 6 that have no magnetic order. Its competing phases and elements may have used any of our builds. Put on one zero, their energies agreed within 0.13 meV per atom in nine of ten, but about one magnetic run in fifty ended in another state."}, "notes": ["The moments are spins alone, and a site's is that within a sphere whose radius is about 0.4 of its atom's shortest bond. That holds only a third to three quarters of a 4d or 5d ion's spin.", "The polarisation is averaged over about 0.1 eV.", "r²SCAN can make the volume of a compound of divalent Eu 5% too small.", "r²SCAN can give a metal moments that are too large, or that the real one lacks, and can choose the wrong order."], "caution": "Some of these results are doubtful; see the notes after them.", "values": {"magnetic_order": "ferromagnetic", "kind_of_order_is_decided_in_this_method": true, "net_moment_μB_per_formula_unit": 14.0, "magnetisation_T": 1.35, "site_moments_μB": {"Eu": 6.49, "Mo": 0.36}, "spin_polarisation_at_fermi_level_percent": 100, "whole_band_gap_of_the_insulating_spin_eV": 3.35, "list_of_orders": [{"order": "parallel spins", "energy_meV_per_magnetic_atom": 0}, {"order": "spins opposed in 3/5 of the Mo–Mo pairs at 5.54 Å and half of the Eu–Eu pairs at 3.85 Å", "energy_meV_per_magnetic_atom": 10.5}, {"order": "spins opposed in 2/5 of the Mo–Mo pairs at 5.54 Å and none of the Eu–Eu pairs at 3.85 Å", "energy_meV_per_magnetic_atom": 10.7}]}, "structure": {"cell": {"a": 9.621, "b": 5.539, "c": 5.591, "beta": 125.82}, "sites": [["Eu", "4i", 0.2499, 0, 0.7604], ["Mg", "2a", 0, 0, 0], ["Mo", "2d", 0, 0.5, 0.5], ["O", "4i", 0.2586, 0, 0.338], ["O", "8j", 0.0436, 0.2544, 0.7862]], "relaxed_in": "r²SCAN", "starting_structure": "a calculated one from the Alexandria database"}, "ground_state": {"method": "r²SCAN", "program": "dft", "energy_above_hull_meV_per_atom": 0}, "notes_on_the_results": {"notes": ["By their coarse meshes of k-points, the list's energies can be several meV off.", "This is the lowest state found from 14 collinear starts. The list's distances and energies, per Eu or Mo atom, are from rougher runs with fewer k-points, on the structure relaxed from parallel spins. With the two compared states relaxed and with the full k-points, the best other state lies 10.1 meV per Eu or Mo atom higher. The list leaves out further states, from +14.1 up.", "It is a half-metal, with its gap in the minority spin. r²SCAN puts europium's filled 4f states too high, which often closes a gap, and then makes its magnetic order and spin polarisation unreliable. In that functional the crystal's electrons nearly fill whole bands, so the real one may well be a semiconductor."]}}